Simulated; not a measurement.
{"formula": "KAg3TiS4", "space_group": "P-43m", "property": "electric field gradients and quadrupole couplings", "method": {"name": "r²SCAN+rVV10", "program": "dft", "known_error": "In our tests on 74 crystals, 83 quadrupole couplings of various elements lay typically 10% from the measured ones, and within 25% four times in five, though small ones can be far off."}, "notes": ["The gradients are for atoms at rest. Vzz is the tensor's principal value of largest size. A coupling is the size of eQVzz/h, for the isotope's tabulated quadrupole moment Q (Stone, IAEA, INDC(NDS)-0833, 2021).", "The remaining notes are on the crystal's structure and ground state.", "r²SCAN+rVV10 puts Cu's and Ag's filled d levels too high, so such a compound's gap is typically 0.6 to 1.1 eV too narrow, and can close."], "values": {"sites": {"K": {"Vzz_1e21_V_per_m2": 0.0}, "Ag": {"Vzz_1e21_V_per_m2": -4.73, "asymmetry": 0.0}, "Ti": {"Vzz_1e21_V_per_m2": 0.0}, "S": {"Vzz_1e21_V_per_m2": -4.23, "asymmetry": 0.0, "Vzz_axis": "along ⟨111⟩ (towards a neighbouring Ti)", "isotope": "33S", "quadrupole_coupling_size_MHz": 7.09, "highest_NQR_line_MHz": 3.55}}}, "structure": {"cell": {"a": 6.118}, "sites": [["K", "1a", 0, 0, 0], ["Ag", "3c", 0, 0.5, 0.5], ["Ti", "1b", 0.5, 0.5, 0.5], ["S", "4e", 0.2837, 0.2837, 0.2837]], "relaxed_in": "r²SCAN+rVV10", "starting_structure": "a calculated one, made by putting other elements into a structure from the Materials Project or the Crystallography Open Database and relaxing it with the learned potential PET-OMat"}, "ground_state": {"method": "r²SCAN+rVV10", "program": "dft", "energy_above_hull_meV_per_atom": 9, "magnetic_order": "none"}, "notes_on_the_results": {"notes": ["Among the atoms of S, Vzz lies along 4 different directions.", "By Löwdin's projections, S's p orbital along the axis of Vzz holds 1.61 electrons, and the two across it 1.64 each on average. These counts move charge from anions to cations, so they compare only between sites with like neighbours, and to about 0.03 electron. In our tests an imbalance of under 0.2 electron followed the gradient poorly."]}, "run_times": {"this_property": ["r²SCAN+rVV10 single point with electric field gradients (9 atoms, 256 k-points): 24 s on 4 vCPUs (Intel Xeon).", "r²SCAN+rVV10 single point (9 atoms, 256 k-points): 31 s on 4 vCPUs (Intel Xeon).", "Together these used 3.7 vCPU-minutes."]}}